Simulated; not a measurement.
{"formula": "Pd3In2Bi2", "space_group": "R-3m", "property": "relaxed structure and formation energy", "method": {"name": "r²SCAN+rVV10", "program": "our DFT code", "known_error": "On layered crystals in our tests, it missed measured formation enthalpies by 0.08 eV per atom and volumes by 1.9% on average. Its competing phases and elements may have used any of our builds. Put on one zero, their energies agreed within 0.13 meV per atom in nine of ten, but about one magnetic run in fifty ended in another state."}, "notes": ["A learned potential took the relaxation's first steps, and DFT finished it. No distortion of lower symmetry was looked for, except any that an order of spins or orbitals brings, so the crystal may be unstable against one.", "The values with spin–orbit coupling rest on a further run, with no atom moved. All the others leave it out. In our tests on six compounds, our DFT code and VASP differed by 0.01 eV per atom on average in the coupling's effect on the formation energy.", "The hull is built from a list of measured and predicted phases of these elements, in the same method. Most of those were relaxed by a learned potential and then loosely by DFT, which in a few left the potential's cell as it was.", "In our tests the cohesive energies of 22 transition metals missed by 0.4 eV per atom on average, and a compound carries its elements' errors in proportion.", "Without spin–orbit coupling, which lowers free atoms of Tl, Pb, Bi and Po, the cohesive energy is too high.", "The states at the Fermi level are averaged over about 0.1 eV.", "A label such as Pd1 counts that element's sites, in the structure's order.", "The formation energy is relative to fcc Pd (ferromagnetic in r²SCAN+rVV10, unlike the real metal; the moments lower that metal by about 10 meV per Pd atom), fcc In and rhombohedral Bi.", "Our list of phases has no other structure of this formula, so none was compared."], "structure": {"cell": {"a": 4.545, "c": 25.338}, "sites": [["Pd", "3a", 0, 0, 0], ["Pd", "6c", 0, 0, 0.2615], ["In", "6c", 0, 0, 0.3736], ["Bi", "6c", 0, 0, 0.1196]], "relaxed_in": "r²SCAN+rVV10", "before_relaxation": {"source": "a calculated one from the Alexandria database", "space_group": "R-3m", "cell": {"a": 4.623, "c": 25.346}, "sites": [["Pd", "3a", 0, 0, 0], ["Pd", "6c", 0, 0, 0.2597], ["In", "6c", 0, 0, 0.3739], ["Bi", "6c", 0, 0, 0.1214]]}}, "values": {"formation_energy_eV_per_atom": -0.375, "energy_above_hull_meV_per_atom": 54, "cohesive_energy_eV_per_atom": 3.76, "band_gap_eV": 0.0, "states_at_fermi_level_per_eV_per_atom": 0.39, "unenhanced_sommerfeld_coefficient_mJ_per_K2_per_mol_of_atoms": 0.92, "density_g_per_cm3": 10.63, "volume_Å3_per_atom": 21.58, "magnetic_order": "none", "formation_energy_with_spin_orbit_eV_per_atom": -0.357, "band_gap_with_spin_orbit_eV": 0.0, "states_at_fermi_level_with_spin_orbit_per_eV_per_atom": 0.38, "dimensions_of_bonding": 2, "is_polar": false, "nearest_neighbours_Å": {"Pd–In": 2.74, "Pd–Bi": 2.89}, "neighbours": {"Pd1": "6 In at 2.82 Å, 2 Bi at 3.03 Å and 6 Pd at 3.19 Å", "Pd2": "4 In (3 at 2.74 and 1 at 2.84 Å), 4 Bi (3 at 2.89 and 1 at 3.60 Å) and 3 Pd at 3.19 Å", "In": "7 Pd (3 at 2.74, 3 at 2.82 and 1 at 2.84 Å) and 3 Bi at 3.30 Å", "Bi": "5 Pd (3 at 2.89, 1 at 3.03 and 1 at 3.60 Å), 3 In at 3.30 Å and 3 Bi at 3.55 Å"}, "shortest_distances_of_other_pairs_Å": {"In–In": 3.32}, "lowest_mixture_of_other_formulas": [{"formula": "PdIn", "space_group": "Pm-3m", "share_of_atoms": 0.571, "formation_energy_eV_per_atom": -0.585, "structure_is_from": "the Materials Project"}, {"formula": "PdBi2", "space_group": "Fm-3m", "share_of_atoms": 0.429, "formation_energy_eV_per_atom": -0.222, "structure_is_from": "Alexandria"}], "energy_above_that_mixture_meV_per_atom": 54}, "notes_on_the_results": {"notes": ["The strongest bonds, judged by their lengths, form layers, and the shortest contact between those is Bi–Bi at 3.55 Å.", "The PdBi₂ in the mixture lies 8 meV per atom below a measured form, which is in space group C2/m (COD 9012855).", "No lower state came from starting with parallel spins."]}, "run_times": {"relaxation_and_ground_state": ["The learned potential PET-MAD, first guess at the structure, which DFT may not use (7 atoms): 9 s on 4 vCPUs (AMD EPYC).", "Our DFT code, r²SCAN+rVV10 single point, 4 runs (7 atoms): from 8 s (256 k-points, light settings) to 13 s (256 k-points, spin-polarised, light settings) on 4 vCPUs (AMD EPYC), summing to 44 s.", "Our DFT code, r²SCAN+rVV10 relaxation, 2 runs (7 atoms): 12 s (256 k-points, 7 steps) and 16 s (722 k-points, 6 steps) on 16 vCPUs (AMD EPYC).", "Our DFT code, r²SCAN+rVV10 single point with band energies (7 atoms, 338 k-points, bands at 156 k-points): 9 s on 16 vCPUs (AMD EPYC).", "Our DFT code, r²SCAN+rVV10 single point with density of states (7 atoms, 196 k-points, 1,568-point k-mesh for the density of states): 8 s on 16 vCPUs (AMD EPYC).", "Our DFT code, r²SCAN+rVV10+SOC single point with density of states (7 atoms, 196 k-points, 1,568-point k-mesh for the density of states): 21 s on 16 vCPUs (AMD EPYC).", "Together these used 21 vCPU-minutes."]}}